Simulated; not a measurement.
{"formula": "Ca2FeTeO6", "space_group": "P-1", "property": "magnetic ordering temperature, exchange couplings and magnons", "method": {"name": "r²SCAN+U (U = 2.5 eV on Fe) fit to collinear orders' energies, with a classical Monte Carlo", "program": "The DFT code and UppASD 6.0.2", "known_error": "On oxides and fluorides with a U it was mostly too low, and came within a quarter of the measured ordering temperature for 7 of 9 in our first test but only 1 of 11 in a second, where it gave 0.1 to 2 times the measured one, and it was far too high for a ferromagnetic iodide."}, "notes": ["The couplings are from the energies of collinear orders, with the relaxed crystal held. 26 runs were made, in cells of up to 40 atoms. The k-meshes have 16 to 36 points.", "The magnons are from linear spin-wave theory without anisotropy.", "The Curie–Weiss temperature is much rougher than an ordering temperature, and can have the wrong sign where couplings compete.", "A coupling's neighbours are the number of such pairs that an atom of its first site has, on average.", "With the same couplings, quantum spins S would have mean-field and Curie–Weiss temperatures (S + 1)/S times as large as these classical ones.", "With a U the couplings and magnons may still be too strong. Classical spins order too low, which can hide that in the temperature.", "The values leave out spin–orbit coupling.", "The remaining notes are on the crystal's structure and ground state.", "In our tests on oxides, the gap in r²SCAN with a U missed measured ones by 0.5 eV on average, and was about as often too wide as too narrow.", "r²SCAN+U can choose the wrong magnetic order, or give one to a crystal that really has none."], "structure": {"cell": {"a": 5.531, "b": 5.502, "c": 5.529, "alpha": 118.97, "beta": 91.73, "gamma": 118.85}, "sites": [["Ca", "2i", 0.2704, 0.5022, 0.7416], ["Fe", "1a", 0, 0, 0], ["Te", "1f", 0.5, 0, 0.5], ["O", "2i", 0.1653, 0.538, 0.2834], ["O", "2i", 0.309, 0.1098, 0.3111], ["O", "2i", 0.3334, 0.1224, 0.8023]], "relaxed_in": "r²SCAN+U (U = 2.5 eV on Fe)", "starting_structure": "a calculated one from the Alexandria database"}, "values": {"neel_temperature_K": 40, "mean_field_temperature_K": 52, "curie_weiss_temperature_K": -46, "model_keeps_the_order": true, "magnon_bandwidth_meV": 7.1, "fastest_magnon_speed_km_per_s": 4.1, "slowest_magnon_speed_km_per_s": 2.6, "mean_spins_with_what_they_induce_μB": {"Fe": 4.0}, "chief_couplings": [{"pair": "Fe–Fe", "distance_Å": 5.5, "neighbours": 2, "spins": "opposed", "J_meV": -1.23}, {"pair": "Fe–Fe", "distance_Å": 5.54, "neighbours": 2, "spins": "opposed", "J_meV": -2.42}, {"pair": "Fe–Fe", "distance_Å": 5.54, "neighbours": 4, "spins": "opposed", "J_meV": -1.35}, {"pair": "Fe–Fe", "distance_Å": 5.6, "neighbours": 2, "spins": "parallel", "J_meV": -0.06}, {"pair": "Fe–Fe", "distance_Å": 7.7, "neighbours": 2, "spins": "parallel", "J_meV": 0.19}, {"pair": "Fe–Fe", "distance_Å": 7.92, "neighbours": 2, "spins": "parallel", "J_meV": 0.09}, {"pair": "Fe–Fe", "distance_Å": 7.94, "neighbours": 2, "spins": "parallel", "J_meV": 0.14}]}, "ground_state": {"method": "r²SCAN+U", "program": "dft", "energy_above_hull_meV_per_atom": 56, "magnetic_order": "antiferromagnetic"}, "notes_on_the_results": {"notes": ["They are fitted to E = −Σ J e·e over pairs of unit vectors, so a positive J favours parallel spins. There are 9 couplings, out to 7.9 Å, which take in those of longer bonds. Of the couplings, 1 is too small to tell from none, and taken as none. The fit misses the energies by 0.03 meV per spin, where those energies span 13 meV per spin.", "All of one atom's couplings add up to: Fe +13.4 meV. In such a sum each counts as positive where it favours this order. In the model, parallel spins lie 13 meV per spin above this order, with the structure held.", "In the model this order is stable against every small turn, so no spiral, canting or other order lies lower."]}, "run_times": {"this_property": ["r²SCAN+U single point, 26 runs (spin-polarised): from 9 s (20 atoms, 36 k-points) to 55 s (40 atoms, 16 k-points) on 16 vCPUs (AMD EPYC), summing to 8.6 min.", "UppASD, classical Heisenberg Monte Carlo temperature scan with the model's ground state and spin waves (2 spins and 16 couplings per cell, supercells of some thousands of spins): 15 s on 16 vCPUs (Intel Xeon).", "Together these used 2.4 vCPU-hours."]}}